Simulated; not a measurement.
{"formula": "ZnAlON", "space_group": "Pca2_1", "property": "surface energy and band edges", "of": {"face": "(0 1 0)", "termination": "ZnO, with AlN at 1.56 Å beneath it as cut"}, "method": {"name": "r²SCAN on a slab, with HSE06 for the band edges that are marked so", "program": "dft", "known_error": "In our tests on ten faces, ionisation energies were on average 0.4 eV off in HSE06 and 0.8 in r²SCAN, and up to 1.1 and 1.7 too low (MgO), and seven faces' affinities 0.3 and 0.4 eV off on average, and up to 0.9 and 1.2; the surface energy is untested."}, "notes": ["The band edges are the crystal's own, and leave out the face's states in the gap.", "The cut breaks 14.3 Zn–O (1.99 Å) bonds per nm², for the two new faces together.", "The slab is bare and stoichiometric. A learned potential (PET-OMat) chose its cut and starting positions, from which r²SCAN relaxed it, with its middle held. A reconstruction may have been missed.", "The remaining notes are on the crystal's structure and ground state.", "The gap in r²SCAN is typically 20 to 30% too narrow, by our tests."], "structure": {"cell": {"a": 5.477, "b": 6.311, "c": 5.097}, "sites": [["Zn", "4a", 0.0759, 0.1397, 0], ["Al", "4a", 0.0864, 0.6173, 0.0008], ["O", "4a", 0.0664, 0.1388, 0.4019], ["N", "4a", 0.0964, 0.6099, 0.3679]], "relaxed_in": "r²SCAN", "starting_structure": "a calculated one from the Open Quantum Materials Database", "slab": {"atoms": 48, "thickness_A": 18.9, "surface_cell": {"a": 5.1, "b": 5.48, "gamma": 90.0}}}, "values": {"surface_energy_J_per_m2": 1.13, "ionisation_energy_eV": 5.9, "electron_affinity_eV": 3.16, "ionisation_energy_hse06_eV": 6.4, "electron_affinity_hse06_eV": 2.73, "gap_at_face_eV": 2.63, "filled_surface_states_above_valence_top_eV": 0.11, "tensile_surface_stress_averaged_over_directions_N_per_m": -0.1, "outer_atoms_move_out_from_slab_middle_A": {"Zn": -0.18, "O": 0.0}}, "ground_state": {"method": "r²SCAN", "program": "dft", "energy_above_hull_meV_per_atom": 9, "magnetic_order": "none"}, "notes_on_the_results": {"notes": ["The remaining notes are on the crystal's structure and ground state.", "The crystal lies 9 meV per atom above another structure of this formula, one from OQMD in space group Pmc2_1."]}, "run_times": {"this_property": ["The learned potential PET-OMat, first guess at the structure, which DFT may not use (16 atoms): 11 s on 4 vCPUs (AMD EPYC).", "The learned potential PET-OMat, screening and relaxations of candidate slabs, 3 runs (at most 128 atoms): from 42 s (1 face) to 4.8 min (13 faces) on 16 vCPUs (Intel Xeon), summing to 6.9 min.", "r²SCAN relaxation in a fixed cell, 8 runs (cell with vacuum): from 9 s (32 atoms, 12 k-points, 3 steps) to 46 s (96 atoms, 8 k-points, 5 steps) on 16 vCPUs (AMD EPYC), summing to 3.4 min.", "r²SCAN single point, 10 runs: from 14 s (16 atoms, 4×4×4 k-mesh) to 43 s (48 atoms, 16 k-points, cell with vacuum) on 4 vCPUs (AMD EPYC), summing to 4.3 min.", "r²SCAN single point, 5 runs (cell with vacuum): from 15 s (48 atoms, 16 k-points) to 32 s (96 atoms, 8 k-points) on 16 vCPUs (AMD EPYC), summing to 1.9 min.", "r²SCAN single point with band energies, 4 runs (cell with vacuum): from 25 s (48 atoms, 16 k-points, bands at 28 k-points) to 77 s (96 atoms, 8 k-points, bands at 18 k-points) on 16 vCPUs (AMD EPYC), summing to 3.4 min.", "r²SCAN single point with band energies (16 atoms, 54 k-points, bands at 1 k-point): 8 s on 4 vCPUs (AMD EPYC).", "HSE06 single point, 5 runs: from 16 s (16 atoms, 54 k-points) to 60 s (64 atoms, 3 k-points, cell with vacuum) on 16 vCPUs (AMD EPYC), summing to 2.9 min.", "Together these used 5.2 vCPU-hours.", "These runs were for 4 cuts of its faces together."]}}